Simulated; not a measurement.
{"material": "amorphous Si₈₈Al₁₂ oxynitride with 11% N", "family": "silicate glasses and oxynitrides", "design": {"base": "Si", "second": "Al", "second_percent": 12, "third": null, "third_percent": 0, "fourth": null, "fourth_percent": 0, "nitrogen": 11}, "nominal_atomic_percent": {"Al": 4.23, "N": 7.13, "O": 57.65, "Si": 31.0}, "method": "The learned potential PET-MAD-S 1.6 cooled 6 melts of about 100 atoms (starting temperature 4100 to 4500 K) at 90 to 99 K/ps, with its pressure corrected to DFT's, to 45% of their starting temperature, and then to 300 K in a few ps. r²SCAN+rVV10 then relaxed each glass's atoms and volume at 0 K. Springs kept the hot anions from pairing. So fast a quench leaves more disorder than a real glass has, and the composition may really crystallise or unmix. VASP then calculated the cells in r²SCAN+rVV10 at one k-point, without spin. A cell counts as relaxed if no force is over 0.15 eV/Å. A learned potential proposes how the ions follow a strain or a field, and directions in which it slides are pinned. That can leave one cell's modulus a fifth too high. The moduli are Voigt's averages, an upper bound. Neighbours are counted within 1.32 times the cation's usual distance to its three nearest anions, and their means are over the cations. The mean bond length averages each kind of bond's median. The formation energy is from the elements' crystals and molecules, whose runs had their own cutoff and k-meshes, with no correction. The electrons' responses are plain r²SCAN's. The spectrum is of independent electrons on a finer mesh, with the empty bands raised by HSE06's shift. Tauc's line is fitted where α is 30,000 to 200,000 per cm, and no gap is given where it ends well below the cells' lowest transitions. The index is at 633 nm, from ε∞ in a finite field, with that spectrum's dispersion.", "check_against_measurements": {"summary": "Against measurements on dense films and bulk glasses of oxides and oxynitrides, this method's mean error, and its root-mean-square error in a change, were: density 1% low and 5% (45 cases); Young's modulus 18% low and 21% (29 cases); index 1% high and 3% (34 cases); dielectric constant κ 3% low and 37% (76 cases); Tauc gap 13% low and 23% (31 cases, and 1 with no value). Over amorphous materials of all sorts, they were 1% high and 2% for 50 bond lengths, and 1% high and 13% for 53 coordination numbers. No formation energy or thermal conductivity was compared.", "properties": {"density": {"bar": "met", "least_change_taken_as_resolved": "12%"}, "Young's modulus": {"bar": "missed, with an error in a change of 21% (23% among films), against a bar of 11% and 64% for predicting no change", "least_change_taken_as_resolved": "26%"}, "refractive index": {"bar": "missed, with an error in a change of 4.1% among films, against a bar of 3.5% and 19% for predicting no change", "least_change_taken_as_resolved": "7%"}, "dielectric constant κ": {"bar": "missed, with an error in a change of 37% (45% among films), against a bar of 15% and 90% for predicting no change", "least_change_taken_as_resolved": "57%"}, "Tauc gap": {"bar": "missed, with an error in a change of 23%, against a bar of 9% and 39% for predicting no change", "least_change_taken_as_resolved": "26%"}, "mean bond length": {"bar": "missed, with an error in a change of 2.7% among films, against a bar of 2% and 22% for predicting no change", "least_change_taken_as_resolved": "4%"}, "mean coordination number": {"bar": "missed, with an error in a change of 13% (15% among films), against a bar of 10% and 69% for predicting no change", "least_change_taken_as_resolved": "17%"}}}, "density_g_per_cm3": {"mean": 2.41, "standard_error": 0.037, "cells": 6}, "youngs_modulus_gpa": {"mean": 93.24, "standard_error": 3.275, "cells": 6}, "refractive_index": {"mean": 1.547, "standard_error": 0.011, "cells": 4}, "static_dielectric_constant": {"mean": 4.672, "standard_error": 0.121, "cells": 4}, "tauc_gap_ev": {"mean": 6.348, "standard_error": 0.281, "cells": 4}, "mean_coordination": {"mean": 4.005, "standard_error": 0.009, "cells": 6}, "mean_bond_length_angstrom": {"mean": 1.651, "standard_error": 0.002, "cells": 6}, "formation_energy_ev_per_atom": {"mean": -2.717, "standard_error": 0.007, "cells": 6}, "reuss_lower_bound_on_youngs_modulus_gpa": 87.099, "neighbours": {"Al": {"N": {"number": 0.8, "median_distance_angstrom": 1.837}, "O": {"number": 3.36, "median_distance_angstrom": 1.767}}, "N": {"Al": {"number": 0.465, "median_distance_angstrom": 1.837}, "Si": {"number": 2.419, "median_distance_angstrom": 1.707}}, "O": {"Al": {"number": 0.242, "median_distance_angstrom": 1.767}, "Si": {"number": 1.847, "median_distance_angstrom": 1.621}}, "Si": {"N": {"number": 0.556, "median_distance_angstrom": 1.707}, "O": {"number": 3.428, "median_distance_angstrom": 1.621}}}, "spectrum": {"note": "Near and below the gap it includes the defect states that so fast a quench leaves.", "photon_energy_ev": [5.3, 5.8, 6.3, 6.8, 7.3, 7.8, 8.3, 8.8, 9.3], "epsilon_2": [0.006, 0.013, 0.03, 0.072, 0.156, 0.303, 0.462, 0.679, 1.033]}, "notes_on_the_results": {"remarks": ["HSE06's highest filled and lowest empty levels at Γ, which may be a defect's, lie 4.53, 4.74, 4.96, 5.30 eV apart in the cells. It puts the six levels on each side of the gap 1.01 eV further apart, on average, than r²SCAN does.", "Tauc's line is fitted to the cells' mean r²SCAN spectrum of independent electrons, raised by that much, where α is 30,000 to 200,000 cm⁻¹. α first reaches 10,000 cm⁻¹ at 6.60 eV and 100,000 cm⁻¹ at 8.25 eV.", "The cells' own indices are 1.539, 1.517, 1.565, 1.564, and those cells' mean density is 2.414 g/cm³."]}, "run_times": ["melt and quench on the learned potential PET-MAD-S 1.6 (with VASP's single points, to correct its pressure), 6 runs (97 to 102 atoms): 3,459 to 5,786 s each on 4 vCPUs (AMD EPYC, Intel Xeon).", "r²SCAN+rVV10 relaxation in VASP, 6 runs (97 to 102 atoms): 237 to 842 s each on 16 vCPUs (AMD EPYC, Intel Xeon).", "r²SCAN response to a field in VASP, 4 runs (97 to 102 atoms): 805 to 2,340 s each on 16 vCPUs (AMD EPYC, Intel Xeon).", "r²SCAN+rVV10 force constants in VASP, 4 runs (97 to 102 atoms): 470 to 1,044 s each on 16 vCPUs (AMD EPYC, Intel Xeon).", "r²SCAN+rVV10 elastic constants in VASP, 6 runs (97 to 102 atoms): 633 to 1,808 s each on 16 vCPUs (AMD EPYC, Intel Xeon).", "HSE06 levels in VASP, 4 runs (97 to 102 atoms): 151 to 177 s each on 16 vCPUs (AMD EPYC, Intel Xeon).", "r²SCAN optical spectrum in VASP, 4 runs (97 to 102 atoms): 413 to 809 s each on 16 vCPUs (AMD EPYC, Intel Xeon).", "r²SCAN response to a field in VASP (again, by damped steps, as the Born charges had missed their sum rule), 2 runs (102 atoms): 2,378 to 2,935 s each on 16 vCPUs (AMD EPYC)."]}